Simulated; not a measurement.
{"formula": "Na3MgHP2O8", "space_group": "P-1", "property": "surface energy and band edges", "of": {"face": "(0 1 0)", "termination": "half a plane of NaMg, with 2 O at 0.98 Å beneath it as cut"}, "method": {"name": "r²SCAN on a slab, with HSE06 for the band edges that are marked so", "program": "dft", "known_error": "In our tests on ten faces, ionisation energies were on average 0.4 eV off in HSE06 and 0.8 in r²SCAN, and up to 1.1 and 1.7 too low (MgO), and seven faces' affinities 0.3 and 0.4 eV off on average, and up to 0.9 and 1.2; the surface energy is untested."}, "notes": ["The band edges are the crystal's own, and leave out the face's states in the gap.", "The cut leaves half of one plane on each side, and a face that ends in a whole plane can have very different values.", "The cut breaks 20.0 Na–O (2.44 to 2.75 Å) and 8.6 Mg–O (2.03 to 2.13 Å) bonds per nm², for the two new faces together.", "The slab is bare and stoichiometric. A learned potential (PET-OMat) chose its cut and starting positions, from which r²SCAN relaxed it, with its middle held. A reconstruction may have been missed.", "The remaining notes are on the crystal's structure and ground state.", "The gap in r²SCAN is typically 20 to 30% too narrow, by our tests."], "caution": "Some of these results are doubtful; see the notes after them.", "structure": {"cell": {"a": 5.148, "b": 5.196, "c": 6.806, "alpha": 90.42, "beta": 91.74, "gamma": 117.17}, "sites": [["Na", "1a", 0, 0, 0], ["Na", "2i", 0.3375, 0.7029, 0.713], ["Mg", "1b", 0, 0, 0.5], ["H", "1c", 0, 0.5, 0], ["P", "2i", 0.3384, 0.6451, 0.2568], ["O", "2i", 0.2114, 0.3177, 0.2887], ["O", "2i", 0.2146, 0.783, 0.4006], ["O", "2i", 0.2414, 0.6863, 0.0428], ["O", "2i", 0.3269, 0.2078, 0.7275]], "relaxed_in": "r²SCAN", "starting_structure": "a measured one from the Crystallography Open Database", "slab": {"atoms": 150, "thickness_A": 23.1, "surface_cell": {"a": 6.81, "b": 10.29, "gamma": 91.7}}}, "values": {"surface_energy_J_per_m2": 0.78, "ionisation_energy_eV": 6.04, "electron_affinity_eV": 0.21, "ionisation_energy_hse06_eV": 6.88, "electron_affinity_hse06_eV": -0.06, "filled_surface_states_above_valence_top_eV": 0.27, "tensile_surface_stress_averaged_over_directions_N_per_m": -0.9, "outer_atoms_move_out_from_slab_middle_A": {"Na": -0.25, "Mg": -1.24}}, "ground_state": {"method": "r²SCAN", "program": "dft", "energy_above_hull_meV_per_atom": 0, "magnetic_order": "none"}, "notes_on_the_results": {"notes": ["Relaxing moves Mg atoms by up to 1.3 Å, so the values are of a face that has rearranged, and may no longer end as it was cut.", "The surface stress isn't converged with thickness: a thinner slab gives -1.1 N/m."]}, "run_times": {"this_property": ["The learned potential PET-OMat, first guess at the structure, which DFT may not use (15 atoms): 10 s on 4 vCPUs (AMD EPYC).", "The learned potential PET-OMat, screening and relaxations of candidate slabs, 3 runs (at most 128 atoms): from 2.6 min (1 face) to 18 min (16 faces) on 16 vCPUs (Intel Xeon), summing to 24 min.", "r²SCAN relaxation in a fixed cell, 6 runs (cell with vacuum): from 34 s (90 atoms, 4 k-points, 6 steps) to 91 s (150 atoms, 6 k-points, 10 steps) on 16 vCPUs (AMD EPYC), summing to 5.7 min.", "r²SCAN single point, 12 runs: from 4 s (30 atoms, 36 k-points) to 81 s (150 atoms, 8 k-points, cell with vacuum) on 16 vCPUs (AMD EPYC), summing to 5.2 min.", "r²SCAN single point with band energies, 3 runs (cell with vacuum): from 53 s (90 atoms, 12 k-points, bands at 22 k-points) to 3.2 min (150 atoms, 8 k-points, bands at 22 k-points) on 16 vCPUs (AMD EPYC), summing to 5.2 min.", "r²SCAN single point with band energies (15 atoms, 48 k-points, bands at 1 k-point): 10 s on 4 vCPUs (AMD EPYC).", "HSE06 single point with band energies (15 atoms, 48 k-points, bands at 1 k-point): 8 s on 16 vCPUs (AMD EPYC).", "HSE06 single point, 3 runs (cell with vacuum): from 68 s (60 atoms, 6 k-points) to 99 s (90 atoms, 3 k-points) on 16 vCPUs (AMD EPYC), summing to 4.2 min.", "Together these used 12 vCPU-hours.", "These runs were for 3 cuts of its faces together."]}}